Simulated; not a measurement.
{"formula": "BaRhO3", "space_group": "P6_3/mmc", "property": "surface energy and work function", "of": {"face": "(0 0 0 1)", "terminations": ["Rh, with BaO3 at 1.10 Å beneath it as cut", "BaO3, with Rh at 1.31 Å beneath it as cut"]}, "method": {"name": "r²SCAN on a slab", "program": "dft", "known_error": "In our r²SCAN tests on four faces of Fe and Ni, work functions were 0.25 to 1.0 eV too low, and Fe's mean surface energy matched measurement; other magnets' are untested."}, "notes": ["The slab was started in the crystal's magnetic order, and no other was tried at the face.", "The surface stress is rough: in our test on one face of a metal, it went from 0.8 to 1.9 N/m with the mesh and the thickness.", "The moments are sizes, for each element's outermost atoms, however deep those lie. Each is within a sphere whose radius is about 0.4 of its atom's shortest bond, so a change in that bond at the face changes the value by that alone.", "The cut breaks 21.0 Ba–O (2.92 to 3.02 Å) and 10.5 Rh–O (1.99 Å) bonds per nm², for the two new faces together.", "The slab's two sides differ, so its energy and stress are their means, and any pair of numbers is in the order of the terminations.", "The slab is bare and stoichiometric. A learned potential (PET-OMat) chose its cut and starting positions, from which r²SCAN relaxed it, with its middle held. A reconstruction may have been missed, and no other thickness was tried.", "The remaining notes are on the crystal's structure and ground state.", "A real form can lie above another if it is made at high pressure or temperature. DFT can also misrank two forms, as r²SCAN puts rutile above anatase, and hcp Co above bcc.", "Without a U, r²SCAN can turn an insulating oxide or halide with moments into a metal.", "r²SCAN can give a metal moments that are too large, or that the real one lacks, and can choose the wrong order."], "caution": "The crystal's structure or ground state is in some doubt; see the notes after the results.", "values": {"mean_surface_energy_J_per_m2": 1.12, "work_function_eV": [5.2, 4.18], "mean_tensile_surface_stress_averaged_over_directions_N_per_m": -0.2, "outer_atoms_move_out_from_slab_middle_A": [{"Rh": -0.72}, {"Ba": -0.1, "O": -0.21}], "moment_within_spheres_of_topmost_atoms_μB": [{"Rh": 0.02}, {"Rh": 1.05}], "their_moment_within_spheres_in_the_crystal_μB": [{"Rh": 0.53}, {"Rh": 0.53}]}, "structure": {"cell": {"a": 5.747, "c": 9.636}, "sites": [["Ba", "2a", 0, 0, 0], ["Ba", "2c", "1/3", "2/3", 0.25], ["Rh", "4f", "1/3", "2/3", 0.6138], ["O", "6g", 0.5, 0, 0], ["O", "6h", 0.8177, 0.6354, 0.25]], "relaxed_in": "r²SCAN", "starting_structure": "a measured one from the Crystallography Open Database", "slab": {"atoms": 40, "thickness_A": 19.3, "surface_cell": {"a": 5.75, "b": 5.75, "gamma": 120.0}}}, "ground_state": {"method": "r²SCAN", "program": "dft", "energy_above_hull_meV_per_atom": 15, "magnetic_order": "ferromagnetic"}, "notes_on_the_results": {"notes": ["The remaining notes are on the crystal's structure and ground state.", "The crystal lies 15 meV per atom above another structure of this formula, one from our own calculations in space group Pnma.", "The Rh ions lie on a symmetry axis and, by a rough count from the net moment, may have their d level partly filled. Uniform strains that split it led to no clearly lower state, but no run started from a Jahn–Teller distortion that alternates from ion to ion. So r²SCAN could have missed a gap that needs such a distortion, or an order of the orbitals or charges.", "The ground state leaves out spin–orbit coupling, which is strong on Rh, and can change or remove the moments, and with them the order and any gap."]}, "run_times": {"this_property": ["The learned potential PET-OMat, first guess at the structure, which DFT may not use (20 atoms): 10 s on 4 vCPUs (AMD EPYC).", "The learned potential PET-OMat, screening and relaxations of candidate slabs, 4 runs: from 75 s (at most 96 atoms, 1 face) to 5.4 min (at most 155 atoms, 6 faces) on 16 vCPUs, summing to 13 min.", "r²SCAN relaxation in a fixed cell, 5 runs (spin-polarised, cell with vacuum): from 97 s (40 atoms, 49 k-points, 7 steps) to 8.2 min (60 atoms, 28 k-points, 7 steps) on 16 vCPUs (AMD EPYC), summing to 23 min.", "r²SCAN single point, 8 runs (spin-polarised): from 26 s (20 atoms, 700 k-points) to 7.7 min (60 atoms, 50 k-points, cell with vacuum) on 16 vCPUs (AMD EPYC), summing to 29 min.", "Together these used 18 vCPU-hours.", "These runs were for 5 cuts of its faces together."]}}